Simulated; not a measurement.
{"material": "Fd-3m YRh₂(110) on C2/c Cu₆Sn₅(001)", "family": "joints between two conductors", "design": {"substrate": "Cu6Sn5", "film": "YRh2", "fit": 1}, "method": "One abrupt interface between two stoichiometric slabs in vacuum, at 0 K, with the film strained to the substrate. Indices are on the axes of each space group's standard setting. Each crystal was relaxed beforehand in r²SCAN+rVV10 in VASP. The learned potential PET-MAD ranked its faces and endings, and with D3 chose the arrangement, and but for magnetic metals and some other magnets set the film's thinning and inner displacements and each slab's far face, which DFT holds as they are. r²SCAN+rVV10 in our DFT code (PAW, 480 eV, dipole correction) relaxed up to 6 Å on each side of the interface, and the same atoms of each slab alone, for up to three pairs of endings. The values are those of the pair with the highest work of separation less the cost of its two cuts, which is the potential's less what the bare slabs gain in DFT.", "check_against_measurements": {"summary": "The works were compared with published values for 30 pairs. The 6 pairs of solid elements, whose values rest on estimated surface energies, were 0.27 J/m² off (root mean square), but the 24 of a metal on a carbide, nitride or boride, mostly measured as liquid drops and then raised by 28% (the median by which the solid metals' calculated surface energies exceed their liquids' measured surface tensions), were 1.3 J/m² too high on average, and their differences hardly beat predicting none (1.15 against 1.26 J/m²). The work functions of 41 faces, nearly all of elements, were 0.31 eV off, and 0.11 eV too low on average. Works between other compounds, and the distance, are unchecked. About a fifth of the library was added after this comparison: most of its magnets, ordered alloys and semimetals, every crystal of over 24 atoms, and those with Pr, Nd or a noble gas.", "properties": {"work of separation": {"bar": "missed, with an error in a change of 1.18 J/m², against a bar of 0.45 and 1.44 for predicting no change", "least_change_taken_as_resolved": "1.45 J/m²"}, "contact potential": {"bar": "missed, with an error in a change of 0.41 eV, against a bar of 0.30 and 0.82 for predicting no change", "least_change_taken_as_resolved": "0.45 eV"}}}, "warnings": ["Nothing tests how far the two crystals would react in time, or whether this interface could be grown. Other faces, endings or oxygen contents can give very different values."], "substrate": {"formula": "Cu6Sn5", "space_group": "C2/c", "lattice_lengths_A": [10.944, 7.237, 9.824], "face": "(001)", "cells_in_the_ending": 1, "outer_planes_before_relaxing": "Cu, Sn at 0.3 Å, Cu at 0.9 Å, CuSn at 1.4 Å", "on_the_relaxed_bare_face": "each element's outermost atom lies at a depth of 0.0 Å for Sn and 0.1 Å for Cu", "bare_work_function_eV": 4.48}, "film": {"formula": "YRh2", "space_group": "Fd-3m", "lattice_lengths_A": [7.482, 7.482, 7.482], "face": "(110)", "cells_in_the_ending": 1, "outer_planes_before_relaxing": "Rh₂, Y₂Rh₂ at 1.3 Å, Rh₂ at 2.6 Å", "on_the_relaxed_bare_face": "each element's outermost atom lies at a depth of 0.0 Å for Rh and 1.0 Å for Y", "note": "The lattice lengths are the unstrained crystal's, and the bare levels the strained film's.", "bare_work_function_eV": 4.15}, "fit": "2 cells of YRh₂(110) on 2 of Cu₆Sn₅(001), with [001] along [010], in 79.2 Å² and 126 atoms; the film is strained by +3.4% and −3.3% in the plane and +0.5% along its normal", "values": {"work_of_separation_J_per_m2": 2.96, "shortest_distance_across_A": 2.47, "contact_potential_eV": -0.33}, "standard_errors": {"work_of_separation_J_per_m2": 0.01, "contact_potential_eV": 0.08, "shortest_distance_across_A": 0.01}, "definitions": {"work_of_separation_J_per_m2": "The energy to part the interface into two relaxed slabs, with the film still strained.", "shortest_distance_across_A": "The shortest distance between an atom of the substrate and one of the film.", "contact_potential_eV": "The film's work function less the substrate's, on the bare faces that join.", "standard_errors": "Rough allowances for tied endings, a field in a slab, charge in r²SCAN's bands or a semimetal's gap on the k-mesh. They aren't statistical, and leave out the method's own error."}, "search": ["the learned potential PET-MAD, with D3's dispersion, relaxed 96 placings of 9 pairs of endings, and has a work of separation of 3.17 J/m² for this one", "Cu₆Sn₅ ends, before relaxing and in one cell of its face, in Cu, Sn at 0.3 Å, Cu at 0.9 Å, CuSn at 1.4 Å", "YRh₂ ends, before relaxing and in one cell of its face, in Rh₂, Y₂Rh₂ at 1.3 Å, Rh₂ at 2.6 Å"], "other_endings": ["in the same DFT with YRh₂ ending in Rh, Y₂Rh₂ at 1.3 Å, Rh₂ at 2.6 Å (the cut goes through a plane of Rh₂, and leaves it partly filled, with Rh), which ranks 0.01 J/m² behind: contact potential −0.48 eV and work of separation 2.93 J/m², with a bare work function of 4.00 eV for YRh₂ and Rh–Cu nearest across (its joined cell's furthest atom, of Cu, moved 1.62 Å; less sure, for a rearranged joined cell)", "in the same DFT with Cu₆Sn₅ ending in Cu, CuSn at 0.9 Å, Sn at 1.3 Å, Cu at 2.1 Å, which ranks 0.28 J/m² behind: contact potential −0.43 eV and work of separation 2.70 J/m², with a bare work function of 4.58 eV for Cu₆Sn₅ and Rh–Cu nearest across (its joined cell's furthest atom, of Sn, moved 1.43 Å; less sure, for a rearranged joined cell and a rearranged bare slab)", "another pair of endings ties with the first, in this ranking or in the potential's alone, so its values could have come first"], "bonding": "shortest distance across 2.47 Å (Rh–Cu, the film's atom first); contacts within 1.17 times their covalent radii and 0.7 Å of both atoms' shortest: Rh–Cu 18.9 per nm² at 2.47–3.17 Å, Rh–Sn 10.1 per nm² at 2.49–2.90 Å, Y–Cu 6.3 per nm² at 2.82–3.15 Å, Y–Sn 3.8 per nm² at 3.12–3.15 Å", "structure": {"cell_A": [[-3.992, 6.036, 0.0], [-9.128, -6.036, 0.0], [0.0, 0.0, 40.32]], "symbols": "Sn Cu Sn Cu Sn Cu Cu Sn Cu Sn Cu Sn Cu Sn Cu Sn Cu Cu Sn Cu Sn Cu Sn Cu Sn Cu Sn Cu Cu Sn Cu Sn Cu Sn Cu Sn Cu Sn Cu Cu Sn Cu Sn Cu Sn Cu Sn Cu Sn Cu Cu Sn Cu Sn Cu Sn Cu Sn Cu Sn Cu Cu Sn Cu Sn Cu Y Y Rh Rh Rh Rh Y Y Rh Rh Rh Rh Y Y Rh Rh Rh Rh Y Y Rh Rh Rh Rh Y Y Rh Rh Rh Rh Y Y Rh Rh Rh Rh Y Y Rh Rh Rh Rh Y Y Rh Rh Rh Rh Y Y Rh Rh Rh Rh Y Y Rh Rh Rh Rh", "substrate_atoms": 66, "positions_from_the_learned_potential_A": [[-7.54, -2.24, 7.06], [-4.71, 1.24, 7.51], [-10.89, -1.47, 7.43], [-6.66, -0.07, 8.31], [-2.3, 1.53, 8.44], [-8.73, -1.16, 9.25], [-4.38, 0.04, 9.7], [-8.46, -3.82, 9.66], [-10.7, -2.48, 10.1], [-3.92, 4.69, 10.67], [-3.43, 2.07, 10.98], [-9.51, -0.52, 11.79], [-5.34, 0.81, 12.04], [-10.27, -3.86, 12.33], [-7.22, -0.47, 13.1], [-4.18, 2.92, 13.43], [-9.12, -1.91, 14.02], [-8.86, -4.45, 14.47], [-11.41, -0.59, 14.47], [-1.96, 2.83, 14.93], [-1.83, 0.21, 15.44], [-4.02, 1.68, 15.89], [-8.9, -2.94, 16.65], [-5.95, 0.42, 16.87], [-2.98, 3.75, 17.29], [-7.86, -0.83, 17.92], [-3.53, 0.79, 18.4], [-9.91, -2.15, 19.01], [-12.08, -1.03, 19.66], [-9.49, -4.83, 19.13], [-2.39, 2.39, 20.31], [-7.72, -1.6, 20.47], [-4.9, 1.48, 20.54], [-4.97, 3.8, 7.06], [-7.28, -4.79, 7.51], [-4.33, -1.47, 7.43], [-4.1, 5.97, 8.31], [-8.86, 1.53, 8.44], [-2.17, -1.16, 9.25], [-10.94, 0.04, 9.7], [-5.89, 2.22, 9.66], [-4.14, -2.48, 10.1], [-6.49, -1.35, 10.67], [-9.99, 2.07, 10.98], [-2.95, -0.52, 11.79], [-7.9, -5.23, 12.04], [-7.71, 2.18, 12.33], [-4.65, 5.57, 13.1], [-6.75, -3.11, 13.43], [-6.55, 4.13, 14.02], [-6.29, 1.59, 14.47], [-4.85, -0.59, 14.47], [-8.52, 2.83, 14.93], [-8.35, 0.18, 15.5], [-10.58, 1.62, 15.84], [-6.24, 3.1, 16.55], [-12.5, 0.37, 16.79], [-5.78, -2.3, 17.13], [-1.32, -0.82, 17.74], [-10.11, 0.45, 18.26], [-3.64, -1.92, 18.44], [-5.63, -0.62, 19.24], [-7.17, 1.53, 19.26], [-5.25, -2.98, 19.98], [-5.8, 4.36, 20.09], [-7.06, -4.6, 20.33], [-1.59, 0.04, 33.26], [-6.73, 2.85, 33.26], [-6.45, -0.06, 33.21], [-4.16, 1.44, 33.21], [-4.28, -0.87, 32.15], [-4.05, 3.75, 32.14], [-5.78, 1.41, 30.66], [-2.55, 1.48, 30.66], [-6.16, 4.46, 30.76], [-8.44, 2.95, 30.76], [-4.02, 3.71, 29.46], [-4.31, -0.82, 29.46], [-1.52, -0.07, 28.09], [-6.81, 2.96, 28.09], [-6.45, -0.06, 28.08], [-4.17, 1.44, 28.09], [-4.31, -0.82, 26.75], [-4.02, 3.71, 26.75], [-5.79, 1.41, 25.39], [-2.51, 1.44, 25.48], [-6.19, 4.48, 25.4], [-8.43, 2.95, 25.45], [-4.09, 3.68, 24.17], [-4.35, -0.91, 24.03], [-1.59, 0.04, 22.72], [-6.8, 2.8, 22.64], [-6.42, -0.11, 22.47], [-4.13, 1.38, 22.9], [-4.09, -0.94, 21.34], [-3.99, 3.72, 21.65], [-6.16, -2.98, 33.26], [-11.29, -0.17, 33.26], [-11.01, -3.08, 33.21], [-8.72, -1.58, 33.21], [-8.85, -3.89, 32.15], [-8.62, 0.73, 32.14], [-10.34, -1.61, 30.66], [-7.11, -1.54, 30.66], [-10.73, 1.45, 30.76], [-13.01, -0.07, 30.76], [-8.59, 0.69, 29.46], [-8.88, -3.84, 29.46], [-6.08, -3.09, 28.09], [-11.38, -0.05, 28.09], [-11.01, -3.08, 28.08], [-8.73, -1.57, 28.09], [-8.88, -3.84, 26.75], [-8.59, 0.69, 26.75], [-10.37, -1.57, 25.46], [-7.1, -1.54, 25.42], [-10.7, 1.42, 25.4], [-13.01, -0.06, 25.39], [-8.52, 0.74, 24.05], [-8.8, -3.86, 24.07], [-6.12, -3.04, 22.8], [-11.35, -0.17, 22.64], [-11.02, -3.08, 22.97], [-8.78, -1.53, 22.9], [-9.06, -3.71, 21.43], [-8.77, 0.83, 21.34]], "relaxed_positions_A": [[-7.54, -2.24, 7.06], [-4.71, 1.24, 7.51], [-10.89, -1.47, 7.43], [-6.66, -0.07, 8.31], [-2.3, 1.53, 8.44], [-8.73, -1.16, 9.25], [-4.38, 0.04, 9.7], [-8.46, -3.82, 9.66], [-10.7, -2.48, 10.1], [-3.92, 4.69, 10.67], [-3.43, 2.07, 10.98], [-9.51, -0.52, 11.79], [-5.34, 0.81, 12.04], [-10.27, -3.86, 12.33], [-7.22, -0.47, 13.1], [-4.18, 2.92, 13.43], [-9.12, -1.91, 14.02], [-8.86, -4.45, 14.47], [-11.41, -0.59, 14.47], [-1.96, 2.83, 14.93], [-1.81, 0.21, 15.43], [-4.01, 1.68, 15.89], [-8.9, -2.95, 16.65], [-5.93, 0.42, 16.87], [-2.99, 3.77, 17.27], [-7.86, -0.81, 17.92], [-3.48, 0.8, 18.43], [-9.9, -2.13, 19.01], [-12.09, -1.05, 19.66], [-9.48, -4.83, 19.18], [-2.38, 2.44, 20.33], [-7.69, -1.64, 20.48], [-4.85, 1.48, 20.55], [-4.97, 3.8, 7.06], [-7.28, -4.79, 7.51], [-4.33, -1.47, 7.43], [-4.1, 5.97, 8.31], [-8.86, 1.53, 8.44], [-2.17, -1.16, 9.25], [-10.94, 0.04, 9.7], [-5.89, 2.22, 9.66], [-4.14, -2.48, 10.1], [-6.49, -1.35, 10.67], [-9.99, 2.07, 10.98], [-2.95, -0.52, 11.79], [-7.9, -5.23, 12.04], [-7.71, 2.18, 12.33], [-4.65, 5.57, 13.1], [-6.75, -3.11, 13.43], [-6.55, 4.13, 14.02], [-6.29, 1.59, 14.47], [-4.85, -0.59, 14.47], [-8.52, 2.83, 14.93], [-8.36, 0.19, 15.49], [-10.59, 1.63, 15.85], [-6.23, 3.09, 16.56], [-12.48, 0.37, 16.8], [-5.77, -2.28, 17.12], [-1.32, -0.81, 17.74], [-10.11, 0.44, 18.29], [-3.63, -1.93, 18.46], [-5.59, -0.62, 19.25], [-7.16, 1.52, 19.31], [-5.21, -2.99, 20.04], [-5.81, 4.38, 20.11], [-7.04, -4.57, 20.36], [-1.61, 0.02, 33.31], [-6.74, 2.83, 33.31], [-6.46, -0.08, 33.25], [-4.17, 1.42, 33.25], [-4.29, -0.88, 32.19], [-4.06, 3.73, 32.19], [-5.79, 1.39, 30.71], [-2.56, 1.46, 30.71], [-6.18, 4.45, 30.81], [-8.45, 2.93, 30.81], [-4.04, 3.69, 29.5], [-4.33, -0.84, 29.5], [-1.53, -0.09, 28.13], [-6.83, 2.95, 28.13], [-6.46, -0.08, 28.13], [-4.18, 1.43, 28.13], [-4.32, -0.83, 26.8], [-4.04, 3.69, 26.8], [-5.81, 1.41, 25.41], [-2.53, 1.42, 25.5], [-6.2, 4.46, 25.47], [-8.45, 2.94, 25.48], [-4.09, 3.67, 24.25], [-4.34, -0.91, 24.13], [-1.61, 0.02, 22.73], [-6.81, 2.77, 22.61], [-6.44, -0.14, 22.63], [-4.14, 1.39, 22.94], [-4.13, -0.95, 21.43], [-4.02, 3.74, 21.71], [-6.17, -3.0, 33.31], [-11.31, -0.19, 33.31], [-11.02, -3.1, 33.25], [-8.74, -1.6, 33.25], [-8.86, -3.9, 32.19], [-8.63, 0.71, 32.19], [-10.36, -1.63, 30.71], [-7.13, -1.55, 30.71], [-10.74, 1.43, 30.81], [-13.02, -0.09, 30.81], [-8.6, 0.67, 29.5], [-8.89, -3.85, 29.5], [-6.1, -3.11, 28.13], [-11.39, -0.07, 28.13], [-11.03, -3.1, 28.13], [-8.74, -1.59, 28.13], [-8.89, -3.85, 26.8], [-8.6, 0.67, 26.8], [-10.39, -1.58, 25.47], [-7.11, -1.57, 25.43], [-10.72, 1.41, 25.46], [-13.03, -0.08, 25.46], [-8.55, 0.71, 24.14], [-8.82, -3.89, 24.14], [-6.12, -3.08, 22.81], [-11.33, -0.21, 22.6], [-11.05, -3.1, 23.0], [-8.77, -1.56, 22.94], [-9.06, -3.73, 21.49], [-8.74, 0.79, 21.43]], "largest_force_eV_per_A": 0.027}, "run_times": ["structure search with the learned potential PET-MAD and D3 (126 atoms): 484 s on 16 vCPUs (Intel Xeon).", "r²SCAN+rVV10 relaxation of a slab in our DFT code, 7 runs (60 to 126 atoms): 62 to 383 s each on 16 vCPUs (Intel Xeon).", "r²SCAN+rVV10 single point of a slab in our DFT code, 3 runs (126 atoms): 330 to 470 s each on 60 vCPUs (AMD EPYC, Intel Xeon).", "r²SCAN+rVV10 single point of a slab in our DFT code, 4 runs (60 to 66 atoms): 66 to 272 s each on 16 vCPUs (AMD EPYC, Intel Xeon)."]}